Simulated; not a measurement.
{"formula": "HgGeSe", "space_group": "Pmn2_1", "property": "Seebeck coefficient against doping and temperature", "of": {"carriers": "electrons"}, "method": {"name": "Boltzmann equation at a constant relaxation time, on HSE06's bands with spin–orbit coupling, as our own script fitted them to its levels and r²SCAN's", "program": "The DFT code and BoltzTraP2 26.3.1", "known_error": "In our tests on 16 doped crystals with gaps under 1 eV in r²SCAN, it missed 66 measured coefficients by 20 μV/K in the median, and nine in ten by under 70."}, "notes": ["BoltzTraP2 interpolated the bands from 570 k-points that symmetry leaves distinct, and misses further points near the edges by about 2 meV.", "The undoped values hang on the gap, and the coefficient above all on the assumption that electrons and holes have the same relaxation time. At 300 K they hold only for a perfect crystal, since a real one's defects can outnumber so few carriers.", "Each mass is that of one parabolic band with as many electrons and the same conductivity or Seebeck coefficient. Those are of the electrons alone, and count the undoped crystal's own among them.", "The values without an axis are for grains of all orientations side by side.", "While one sign of carrier conducts, the coefficient depends on how the relaxation time changes with energy, and not on its length. The second set of values has scattering in proportion to the density of states, which in doped crystals missed measurements by more, nearly always falling short, and sometimes had the wrong sign.", "Doping only moves the Fermi level in the static crystal's bands, which is crude at 10²¹ per cm³. Phonon drag and polarons are left out, and whether the crystal can be so doped or so heated isn't calculated."], "caution": "Some of these results are doubtful; see the notes after them.", "structure": {"cell": {"a": 3.644, "b": 7.457, "c": 5.806}, "sites": [["Hg", "2a", 0, 0.0284, 0], ["Ge", "2a", 0, 0.6318, 0.353], ["Se", "2a", 0, 0.6026, 0.7954]], "relaxed_in": "r²SCAN+rVV10", "starting_structure": "a calculated one from the Alexandria database"}, "values": {"net_doping_per_cm3": [1e+18, 1e+19, 1e+20, 1e+21], "seebeck_coefficient_microvolt_per_K": {"300 K": [-416, -222, -68, null], "600 K": [-314, -298, -126, null], "900 K": [-133, -252, -175, null]}, "seebeck_coefficient_with_scattering_by_density_of_states_microvolt_per_K": {"300 K": [-383, -191, -49, null], "600 K": [-392, -263, -88, null], "900 K": [-274, -266, -118, null]}, "seebeck_coefficient_by_axis_microvolt_per_K": {"a": {"300 K": [-417, -222, -67, null], "600 K": [-413, -299, -124, null], "900 K": [-281, -303, -171, null]}, "b": {"300 K": [-411, -217, -67, null], "600 K": [-196, -292, -126, null], "900 K": [18, -179, -180, null]}, "c": {"300 K": [-422, -227, -71, null], "600 K": [-273, -303, -130, null], "900 K": [-97, -238, -177, null]}}, "conductivity_over_relaxation_time_1e18_per_ohm_m_s": {"300 K": [0.12, 1.2, 12, null], "600 K": [0.2, 1.2, 12, null], "900 K": [1.1, 1.7, 12, null]}, "conductivity_over_relaxation_time_by_axis_1e18_per_ohm_m_s": {"a": {"300 K": [0.18, 1.8, 18, null], "600 K": [0.27, 1.8, 18, null], "900 K": [1.3, 2.3, 17, null]}, "b": {"300 K": [0.095, 0.95, 9.0, null], "600 K": [0.17, 0.93, 8.9, null], "900 K": [1.1, 1.4, 8.9, null]}, "c": {"300 K": [0.08, 0.82, 8.7, null], "600 K": [0.15, 0.86, 8.8, null], "900 K": [0.85, 1.2, 8.7, null]}}, "undoped_seebeck_coefficient_microvolt_per_K": {"300 K": -243, "600 K": -138, "900 K": -110}, "undoped_seebeck_coefficient_with_scattering_by_density_of_states_microvolt_per_K": {"300 K": -646, "600 K": -369, "900 K": -270}, "undoped_seebeck_coefficient_by_axis_microvolt_per_K": {"a": {"300 K": -621, "600 K": -362, "900 K": -272}, "b": {"300 K": 40, "600 K": 55, "900 K": 48}, "c": {"300 K": -61, "600 K": -58, "900 K": -71}}, "undoped_conductivity_over_relaxation_time_1e18_per_ohm_m_s": {"300 K": 0.00073, "600 K": 0.14, "900 K": 1.0}, "undoped_conductivity_over_relaxation_time_by_axis_1e18_per_ohm_m_s": {"a": {"300 K": 0.00085, "600 K": 0.17, "900 K": 1.2}, "b": {"300 K": 0.00076, "600 K": 0.15, "900 K": 1.1}, "c": {"300 K": 0.00058, "600 K": 0.11, "900 K": 0.83}}, "undoped_carriers_of_each_sign_per_cm3": {"300 K": 4100000000000000.0, "600 K": 8.1e+17, "900 K": 6.1e+18}, "fermi_level_above_the_conduction_band_bottom_eV": {"300 K": [-0.06, 0.0, 0.14, null], "600 K": [-0.16, -0.05, 0.13, null], "900 K": [-0.16, -0.1, 0.1, null]}, "conductivity_mass_in_electron_masses": {"300 K": [0.24, 0.24, 0.24, null], "600 K": [0.24, 0.24, 0.24, null], "900 K": [0.24, 0.24, 0.24, null]}, "seebeck_mass_in_electron_masses": {"300 K": [0.55, 0.54, 0.5, null], "600 K": [0.52, 0.52, 0.52, null], "900 K": [0.54, 0.54, 0.56, null]}, "highest_power_factor_over_relaxation_time_1e10_W_per_m_K2_s": {"300 K": 7.1, "600 K": 26, "900 K": 54}, "doping_at_that_power_factor_per_cm3": {"300 K": 6e+20, "600 K": 9e+20, "900 K": 9e+20}, "seebeck_coefficient_at_that_power_factor_microvolt_per_K": {"300 K": -32, "600 K": -55, "900 K": -78}, "with_a_coefficient_of_at_least_100_microvolt_per_K": {"highest_power_factor_over_relaxation_time_1e10_W_per_m_K2_s": {"300 K": 6.7, "600 K": 19, "900 K": 49}, "doping_at_that_power_factor_per_cm3": {"300 K": 3e+19, "600 K": 2e+20, "900 K": 4e+20}, "seebeck_coefficient_at_that_power_factor_microvolt_per_K": {"300 K": -147, "600 K": -100, "900 K": -101}}, "gap_of_these_bands_eV": 0.45}, "ground_state": {"method": "r²SCAN+rVV10", "program": "dft", "energy_above_hull_meV_per_atom": 83, "magnetic_order": "none"}, "notes_on_the_results": {"notes": ["The bands are r²SCAN's, corrected by a fit to HSE06's own levels at 42 k-points. Near the edges the fit misses a point that is left out of it by about 3 meV, on average.", "The bands have a gap of 0.45 eV, against a gap of 0.38 eV in r²SCAN with spin–orbit coupling. HSE06 was made self-consistent on a thin k-mesh, which can widen a narrow gap by about 0.05 eV.", "Within 0.3 eV of their bottom, the conduction bands have minima at the zone-boundary point k = (0.5, 0, 0.5) (one valley, shared by 2 bands). Here k is in the reciprocal axes of the conventional cell. Valleys with a barrier of under 15 meV between them count as one.", "The undoped crystal's own electrons and holes change the coefficient by 10 μV/K or more up to 10¹⁸ per cm³ at 600 K and up to 10¹⁹ at 900 K, and the second set's often at heavier doping and lower temperature too. Those values hang on the gap, and on giving electrons and holes the same relaxation time.", "A null Seebeck coefficient at one doping is where the Fermi level would lie over 0.5 eV beyond the gap, which wasn't calculated.", "The highest power factor is sought among the dopings of 10¹⁷ to 10²¹ per cm³ that give the coefficient the carriers' own sign, and leave the Fermi level within 0.5 eV of the gap. At 600 K it is still rising at one of those limits. At 300, 600 and 900 K its coefficient is under 100 μV/K in size, so the carriers' own conduction of heat would leave a poor thermoelectric.", "The remaining notes are on the crystal's structure and ground state.", "The crystal's relaxation moved far from the starting structure.", "Another structure of this formula, one from Alexandria in space group P2_1/m, lies 12 meV per atom below the crystal.", "In r²SCAN+rVV10, a gap as narrow as this crystal's is often half the real one, or less."]}, "run_times": {"this_property": ["r²SCAN single point, 2 runs (6 atoms): 8 s (60 k-points) and 14 s (240 k-points) on 4 vCPUs (AMD EPYC).", "r²SCAN single point with band energies, 5 runs (6 atoms, 144 k-points): from 11 s (bands at 10 k-points) to 23 s (bands at 164 k-points) on 4 vCPUs (AMD EPYC), summing to 72 s.", "r²SCAN+SOC single point with band energies, 7 runs (6 atoms, 120 k-points): from 18 s (bands at 15 k-points) to 39 s (bands at 126 k-points) on 16 vCPUs (AMD EPYC), summing to 3.6 min.", "r²SCAN+SOC single point with band energies, 2 runs (6 atoms, 120 k-points): 37 s (bands at 12 k-points) and 40 s (bands at 9 k-points) on 4 vCPUs (AMD EPYC).", "Gaussian-process model of a hybrid's correction to the bands, 3 runs: 2 to 3 s each on 4 vCPUs, summing to 7 s.", "HSE06+SOC single point with band energies, 2 runs (6 atoms, 45 k-points, light settings): 2.3 min (bands at 12 k-points) and 2.8 min (bands at 18 k-points) on 16 vCPUs (AMD EPYC).", "BoltzTraP2, band interpolation and Boltzmann transport (6 atoms, 8 bands, 570 irreducible k-points): 25 s on 4 vCPUs (Intel Xeon).", "BoltzTraP2, band interpolation and search for valleys (6 atoms, 8 bands, 570 irreducible k-points): 18 s on 4 vCPUs (Intel Xeon).", "Together these used 2.6 vCPU-hours."]}}